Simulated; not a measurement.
{"formula": "Ru2AlSi", "space_group": "Fm-3m", "property": "Mössbauer parameters", "of": {"nucleus": "99Ru"}, "method": {"name": "r²SCAN", "program": "dft", "known_error": "In our tests its isomer shifts missed 11 measured ones by 0.06 mm/s on average, of a range of 1.9."}, "notes": ["The parameters are for atoms at rest. Velocities are for the γ ray of 89.4 keV.", "The isomer shift is against Ru metal, from the density at the nucleus by a straight line that is fitted to the measured shifts of 11 sites. Four of those are complex ions, which we calculated in salts of our own choice."], "structure": {"cell": {"a": 5.869}, "sites": [["Ru", "8c", 0.25, 0.25, 0.25], ["Al", "4a", 0, 0, 0], ["Si", "4b", 0.5, 0.5, 0.5]], "relaxed_in": "r²SCAN", "starting_structure": "a calculated one from the Open Quantum Materials Database"}, "values": {"sites": {"Ru": {"isomer_shift_mm_per_s": -0.43, "quadrupole_coupling_mm_per_s": 0}}}, "ground_state": {"method": "r²SCAN", "program": "dft", "energy_above_hull_meV_per_atom": 9, "magnetic_order": "none"}, "notes_on_the_results": {"notes": ["By Löwdin's projections, Ru's d orbitals hold 7.64 electrons. These counts move charge from anions to cations, so they compare only between sites with like neighbours, and to about 0.03 electron.", "The remaining notes are on the crystal's structure and ground state.", "The crystal lies 9 meV per atom above another structure of this formula, one from OQMD in space group P4/mmm."]}, "run_times": {"this_property": ["r²SCAN single point with electric field gradients, 2 runs (4 atoms): 8 s (20×20×20 k-mesh) and 10 s (27×27×27 k-mesh) on 4 vCPUs (AMD EPYC).", "r²SCAN single point (4 atoms, 16×16×16 k-mesh): 5 s on 4 vCPUs (AMD EPYC).", "Together these used 92 vCPU-seconds."]}}